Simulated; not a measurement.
{"formula": "Sc2Ir5B2P", "space_group": "P4/mbm", "property": "electric field gradients and quadrupole couplings", "method": {"name": "r²SCAN", "program": "dft", "known_error": "These runs use's own PAW data, which differ from the ground state's."}, "notes": ["The gradients are for atoms at rest. Vzz is the tensor's principal value of largest size. A coupling is the size of eQVzz/h, for the isotope's tabulated quadrupole moment Q (Stone, IAEA, INDC(NDS)-0833, 2021). A site's number counts its element's sites in the structure's order.", "Spin–orbit coupling is left out, which can move the gradients at and beside Ir. In our tests it moved some heavy elements' by next to nothing, and Bi's in Bi₂Se₃ by over half."], "caution": "Some of these results are doubtful; see the notes after them.", "structure": {"cell": {"a": 9.119, "c": 3.161}, "sites": [["Sc", "4g", 0.1747, 0.6747, 0], ["Ir", "2c", 0, 0.5, 0.5], ["Ir", "8j", 0.0712, 0.212, 0.5], ["B", "4g", 0.3755, 0.8755, 0], ["P", "2a", 0, 0, 0]], "relaxed_in": "r²SCAN", "starting_structure": "a calculated one from the Alexandria database"}, "values": {"sites": {"Sc": {"Vzz_1e21_V_per_m2": 2.88, "asymmetry": 0.07, "isotope": "45Sc", "quadrupole_coupling_size_MHz": 15.3, "highest_NQR_line_MHz": 3.28}, "Ir1": {"Vzz_1e21_V_per_m2": 13.4, "asymmetry": 0.78, "Vzz_axis": "along c", "isotope": "191Ir", "quadrupole_coupling_size_MHz": 264, "highest_NQR_line_MHz": 145}, "Ir2": {"Vzz_1e21_V_per_m2": 13.8, "asymmetry": 0.64, "Vzz_axis": "along c", "isotope": "191Ir", "quadrupole_coupling_size_MHz": 273, "highest_NQR_line_MHz": 146}, "B": {"Vzz_1e21_V_per_m2": -0.46, "asymmetry": 0.29, "isotope": "11B", "quadrupole_coupling_size_MHz": 0.449, "highest_NQR_line_MHz": 0.228}, "P": {"Vzz_1e21_V_per_m2": -1.3, "asymmetry": 0.0}}}, "ground_state": {"method": "r²SCAN", "program": "dft", "energy_above_hull_meV_per_atom": 70, "magnetic_order": "none"}, "notes_on_the_results": {"notes": ["By Löwdin's projections in the DFT code, Ir1's d orbitals hold 7.90 electrons, and dxy + dx²−y² − (dxz + dyz)/2 − dz² is −0.01, with z along the axis of Vzz; Ir2's d orbitals hold 7.98 electrons, and dxy + dx²−y² − (dxz + dyz)/2 − dz² is −0.04, with z along the axis of Vzz. These counts move charge from anions to cations, so they compare only between sites with like neighbours, and to about 0.03 electron. A positive imbalance makes Vzz more positive, but uneven p orbitals, which aren't counted, often outweigh it.", "The gradient at Ir1 and Ir2 is less sure than the known error says.", "At Sc, B and P, a coarser mesh of k-points may change the gradient by up to a quarter, or by 0.04 × 10²¹ V/m² where it is small."]}, "run_times": {"this_property": ["r²SCAN single point with electric field gradients (20 atoms, 700 k-points): 1.9 min on 4 vCPUs (Intel Xeon).", "r²SCAN single point with electric field gradients on a coarser k-mesh as a check (20 atoms, 324 k-points): 28 s on 4 vCPUs (Intel Xeon).", "r²SCAN single point (20 atoms, 324 k-points): 9 s on 16 vCPUs (AMD EPYC).", "Together these used 12 vCPU-minutes."]}}